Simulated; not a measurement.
{"title": "F₂ breaking the last Si–Si back bond of (*Si)SiF₃, on Si(110), with one H on each top Si atom (after 2 HF)", "sort": "cleavage of the last back bond", "process": "chemical etching, by neutral molecules or atoms in a vacuum, with no ions, light or solvent", "equation": "(*Si)SiF₃ + F₂(g) → *SiF + SiF₄(g)", "notation": "A star marks an atom that is bound to the rest of the solid, a dot a dangling bond, and (g) one molecule or atom in the gas.", "surface": "Si(110), with one H on each top Si atom. On the reacting Si atom, F took the place of H. The surface had already been through (*Si)(*SiH)₂SiF + HF(g) → (*Si)(*SiH)SiF₂ + *SiH₂. Then came (*Si)(*SiH)SiF₂ + HF(g) → (*Si)SiF₃ + *SiH₂. Each earlier step gave the lowest such product that a search found, whatever its barrier.", "molecules": ["F₂, fluorine"], "series": [{"series": "A molecule breaks one of a surface atom's bonds (the proton's relay: none; the surface: Si(110), with one H on each top Si atom; the site: 1; the bond: to *Si (a back bond); the atom's end groups: F₃; the atom's bonds to the solid: 1; the earlier steps: 2 × HF)", "what_changes": "the etchant", "here": "F₂"}, {"series": "A molecule breaks one of a surface atom's bonds (the etchant: F₂; the proton's relay: none; the atom's end groups: F₃; the atom's bonds to the solid: 1; the earlier steps: 2 × HF; the kind of bond: one to the solid)", "what_changes": "the surface and its site", "here": "Si(110), with one H on each top Si atom; site 1; (*Si)SiF₃; bond to *Si (a back bond)"}, {"series": "A molecule breaks one of a surface atom's bonds (the etchant: F₂; the proton's relay: none; the surface: Si(110), with one H on each top Si atom; the site: 1; the atom's end groups at first: F; the kind of bond: one to the solid; the earlier steps' gas: HF)", "what_changes": "the number of earlier steps on that atom, and where an atom has unlike bonds the one that breaks", "here": "2, (*Si)SiF₃, bond to *Si (a back bond)"}, {"series": "A molecule breaks one of a surface atom's bonds (the etchant: X₂; the proton's relay: none; the surface: Si(110), with one H on each top Si atom; the site: 1; the bond: to *Si (a back bond); the atom's end groups: X₃; the atom's bonds to the solid: 1; the earlier steps: 2 × HX)", "what_changes": "the halogen X", "here": "F"}], "method": {"slab": "The slab was cut from the bulk crystal, with 5 atomic layers and an H-capped back. The lowest layer and its H are held. For this record DFT relaxed all but the 24 held atoms of the slab's 88 (Si₆₀H₂₅F₃), in a periodic cell of 11.53 by 10.87 Å at 90° (1.25 nm²) that is 22.5 Å high. The cell's sides and the held atoms' places were set beforehand, with our DFT code, another plane-wave PAW code.", "dft": "Plane-wave PAW DFT in VASP 6.6.1, with a cutoff of 500 eV, a 2×2 mesh of k-points shifted from Γ by 0.5 and 0.5 of a step, Gaussian smearing of 0.01 eV and a dipole correction. Each gas is one molecule in a box, at the same cutoff. The PAW datasets are VASP's F_GW_new, H_GW and Si, whose projectors are applied in real space on slabs. Structures were converged on r²SCAN+rVV10's own forces, to 0.03 eV/Å unless a doubt says otherwise, by our optimiser, in which a learned potential only chooses the next point. Each energy is then a single point from a fresh start, with its total moment held at a whole number. Where a closed shell on a slab had orbitals that polarise easily, or a narrow gap, a start with opposed moments was tried too, and a triplet if that won, if the gap was narrow or, in r²SCAN+rVV10, if one atom had filled and empty levels close together. A molecule with a small gap was tried at other total moments. Other methods began from r²SCAN+rVV10's moments, and on a slab kept an open shell's total. The lowest state is given, and that search can miss a lower one. The values in HSE06-D3(BJ), rev-vdW-DF2 and RPBE are such single points on r²SCAN+rVV10's structures, and not those methods' own minima or saddles. RPBE has no dispersion term, so can put a state that dispersion binds, as it does a large adsorbed molecule, far too high. Short launches in RPBE start each run, seed its spins, and print the charges of r²SCAN+rVV10's orbitals, which they then hold still. Their energies and forces, of which VASP can warn, aren't used. HSE06's exact exchange is on VASP's coarser grid (PRECFOCK = Fast), which by an estimate puts about 1% of such cases off by 0.02 to 0.05 eV, or over 10% of a small value.", "search": "Paths were searched with the potential PET-MAD (PET-MAD-S 1.6, learned from r²SCAN without spin), with D3(BJ) added. From 1 choice of reacting atoms it relaxed 80 poses with the bonds half made, tried to climb from 1 of them to saddles, and drove the bonds from 26 other starts, and found 0 paths. A path, or another reaction altogether, may exist. Beside those counts, a second search from 21 new starts, with another learned potential, offered DFT no further path. Paths that begin after some other reaction were refused. The lowest product was also sought by a second search, from new starts. A further try sought open lines along which to lead the etchant to the bond, but none looked promising in PET-MAD, so DFT followed none.", "zero_point_terms": "They are harmonic, from the vibrations of 10 atoms at and around the reacting bonds, with all the others held. DFT's are from central differences of 0.03 Å, which soften the turning of an X–H, so that a free H₂'s or HF's reads up to about 200i cm⁻¹. "}, "known_errors": ["Where 17 saddles from the same search were set against experiments, mostly for small molecules on silicon and metals, r²SCAN+rVV10's energy from the gas was off by 0.38 eV on average (70% of their mean size), and too low in 16. Against seven measured activation energies of eliminations from silanes, halodisilanes and germanes in the gas, r²SCAN+rVV10 with zero-point terms was off by 0.18 eV on average (8%), and missed our mark on the changes between like reactions (0.28 eV off, or about 100% of their mean size). On those molecules ωB97M-V (7%) and CCSD(T) (5%) met our marks. The highest step of one atom's removal didn't predict the measured activation energies of eight whole etches of Si and SiO₂, and missed our mark. Three of those, all by halogens or their atoms, had a stage for which no path to a stable product was found, and the other five were off by 0.8 eV on average (about 80%). These checks, and any counts of repeated searches, are from calculations in our DFT code, another code. The quickest 26 of 28 steps that were searched afresh in both codes had the same sort of outcome, though in one a search found only a part of the path. Their r²SCAN+rVV10 barriers and other energies differed by a mean 0.018 eV (under 2%), and by at most 0.05 eV but for two reaction energies (0.13 and 0.28 eV), whose searches probably found different products. The other 2 weren't compared.", "In a random 44 steps with a whole barrier, a harder search from another seed moved that by a mean 0.04 eV (3%), and lowered no highest saddle by over 0.05 eV, but in two it found only a barrier 0.3 or 0.5 eV (5 or 48%) higher. Of eight with a partial or stray path, it lowered one by 1.05 eV (75% of those barriers' mean). Of 11 with no barrier, it gave a saddle in one. ", "Energies are electronic ones, extrapolated to no smearing, with no zero-point, thermal or entropy terms and no spin–orbit coupling. They hold for this slab and coverage, and the slab's size wasn't varied for this case.", "A surface that earlier steps prepared may not be in its lowest form. ", "The earlier steps leave the group in a pit, where its neighbours' new atoms can press on it, and its leaving relieves that strain. "], "doubts": ["In this step both of the molecule's halves form new bonds. A step in which one atom is taken and the rest escapes as a radical wasn't searched, and may be easier."], "reacting_bonds": {"mechanism_searched": "The reacting Si atom gains F, and the Si atom from which it parts gains F.", "where_the_product's_search_began": "directly", "bonds_to_form": ["Si49–F89", "Si46–F90"], "bonds_to_break": ["F89–F90", "Si49–Si46"]}, "outcome": "No path for this step was found, so the barrier is unknown. The search ended thus: “The search with the potential found no path.” The product is the lowest that a separate search with the potential found, relaxed by DFT.", "values": [{"quantity": "barrier", "definition": "No path was found.", "eV": null}, {"quantity": "reaction energy", "definition": "The energy of the products apart less that of the reactants apart. It's negative where the step releases energy.", "eV": {"r²SCAN+rVV10": -9.19, "HSE06-D3(BJ)": -8.93, "rev-vdW-DF2": -8.77, "RPBE": -9.43}, "agreement": "The slab's 3 methods with dispersion agree on the sign, and span 0.42 eV, or 5% of r²SCAN+rVV10's value. RPBE, without dispersion, has the same sign as r²SCAN+rVV10.", "zero_point_term_to_add_eV": {"r²SCAN+rVV10": 0.06}}], "states": {"about": "All of these are r²SCAN+rVV10's, unless a key names another method. An atom's number is its place in the cell, and a bonded neighbour is any atom within about 1.3 times the sum of the covalent radii, which at a saddle can be a mere contact. A slab's gap and edges are those of the whole thin slab at its k-points, surface states and underside included, so they aren't the material's own. Those points omit Γ, so they can overstate even the slab's gap, and serve only to compare states. Where a molecule has no bound empty level, its LUMO is a state of its box. The dipole is the whole cell's, and is positive where its positive end is on top. Bader's charges are left out where their basins were doubtful, and on a slab with covalent bonds between like atoms, where their signs can mislead. Hirshfeld's are on another scale, and are usually several times smaller. ", "in_order": [{"state": "the surface before the step", "is": "a minimum", "lengths_Å": {"Si49–Si46": 2.4}, "bonded_neighbours_Å": {"Si46": "Si37 2.35, Si39 2.36, Si49 2.40, Si28 2.44", "Si49": "F85 1.59, F87 1.59, F84 1.59, Si46 2.40"}, "hirshfeld_charges_e": {"Si46": 0.02, "Si49": 0.47}, "gap_eV": {"r²SCAN+rVV10": 2.06, "HSE06-D3(BJ)": 2.5}, "band_edges_from_the_vacuum_eV": {"r²SCAN+rVV10": {"highest_filled": -5.54, "lowest_empty": -3.48}, "HSE06-D3(BJ)": {"highest_filled": -5.79, "lowest_empty": -3.29}}, "dipole_e_Å": -0.18}, {"state": "the arriving gas", "is": "a molecule of F₂", "lengths_Å": {"F89–F90": 1.4}, "bonded_neighbours_Å": {"F89": "F90 1.40", "F90": "F89 1.40"}, "hirshfeld_charges_e": {"F89": 0.0, "F90": 0.0}, "homo_lumo_gap_eV": {"r²SCAN+rVV10": 4.66, "HSE06-D3(BJ)": 7.13}}, {"state": "the surface after the step", "is": "a minimum", "lengths_Å": {"Si46–F90": 1.63}, "bonded_neighbours_Å": {"Si46": "F90 1.63, Si39 2.34, Si37 2.34, Si28 2.34", "F90": "Si46 1.63"}, "hirshfeld_charges_e": {"Si46": 0.16, "F90": -0.16}, "gap_eV": {"r²SCAN+rVV10": 2.09, "HSE06-D3(BJ)": 2.53}, "band_edges_from_the_vacuum_eV": {"r²SCAN+rVV10": {"highest_filled": -5.4, "lowest_empty": -3.31}, "HSE06-D3(BJ)": {"highest_filled": -5.64, "lowest_empty": -3.12}}, "dipole_e_Å": -0.06}, {"state": "the leaving gas", "is": "a molecule of SiF₄", "lengths_Å": {"Si49–F89": 1.56}, "bonded_neighbours_Å": {"Si49": "F87 1.56, F85 1.56, F84 1.56, F89 1.56", "F89": "Si49 1.56"}, "hirshfeld_charges_e": {"Si49": 0.7, "F89": -0.17}, "homo_lumo_gap_eV": {"r²SCAN+rVV10": 10.5, "HSE06-D3(BJ)": 11.51}}]}, "structures": {"about": "Positions in Å of the reacting groups and the atoms that hold them, with the vacuum along +z. The minima and saddles are r²SCAN+rVV10's. The slab is periodic in its plane, so two bonded atoms may be printed a cell apart.", "the surface before the step": "Si28 5.76 4.06 11.21; Si37 3.80 1.27 13.01; Si39 7.71 1.28 13.01; Si46 5.75 2.59 13.16; Si49 5.64 2.85 15.54; F84 5.91 1.40 16.15; F85 4.20 3.14 16.15; F87 6.64 3.72 16.42", "the surface after the step": "Si28 5.77 4.09 11.03; Si37 3.83 1.32 12.94; Si39 7.71 1.32 12.93; Si46 5.77 2.63 12.87; F90 5.77 3.52 14.23"}, "run_times": ["r²SCAN+rVV10 relaxation in VASP, with the learned potential PET-MAD choosing the steps, 2 runs (84 atoms): 561 to 1,127 s each on 16 vCPUs (AMD EPYC, Intel Xeon).", "r²SCAN+rVV10 single point in VASP, after a rough start in RPBE, 17 runs (84 to 90 atoms): 193 to 8,412 s each on 32 vCPUs (AMD EPYC, Intel Xeon).", "search for the lowest product with the learned potential PET-MAD and D3(BJ), 4 runs (86 to 90 atoms): 184 to 537 s each on 16 vCPUs (AMD EPYC).", "r²SCAN+rVV10 relaxation of a molecule in VASP, with the learned potential PET-MAD choosing the steps, 4 runs (2 to 5 atoms): 112 to 136 s each on 8 vCPUs (AMD EPYC).", "r²SCAN+rVV10 single point of a molecule in VASP, after a rough start in RPBE, 4 runs (2 to 5 atoms): 82 to 95 s each on 8 vCPUs (AMD EPYC).", "r²SCAN+rVV10 relaxation in VASP, with the learned potential PET-MAD choosing the steps, 15 runs (85 to 90 atoms): 231 to 2,280 s each on 32 vCPUs (AMD EPYC).", "relaxations with the learned potential PET-MAD and D3(BJ) (88 atoms): 217 s on 8 vCPUs (AMD EPYC).", "search for the step's paths with the learned potential PET-MAD and D3(BJ), 2 runs (90 atoms): 1,886 to 4,727 s each on 16 vCPUs (AMD EPYC).", "starts for a second search with the learned potential PET-MAD and D3(BJ), 2 runs (90 atoms): 275 to 335 s each on 8 vCPUs (AMD EPYC).", "searches for saddles and their ends with a learned potential, and not DFT, 2 runs (90 atoms): 242 to 285 s each on one shared H100.", "first guesses at the step's saddles with the learned potential PET-MAD and D3(BJ) (90 atoms): 305 s on 16 vCPUs (AMD EPYC).", "relaxations with a learned potential, and not DFT (85 atoms): 12 s on one shared H100.", "checks of the proposed structures with the learned potential PET-MAD and D3(BJ) (90 atoms): 50 s on 8 vCPUs (AMD EPYC).", "rev-vdW-DF2 single point of a molecule in VASP, after a rough start in RPBE, 2 runs (2 to 5 atoms): 32 to 82 s each on 8 vCPUs (AMD EPYC).", "RPBE single point of a molecule in VASP, after a rough start in RPBE, 2 runs (2 to 5 atoms): 15 to 48 s each on 8 vCPUs (AMD EPYC).", "HSE06-D3(BJ) single point of a molecule in VASP, after a rough start in RPBE, 2 runs (2 to 5 atoms): 27 to 30 s each on 8 vCPUs (AMD EPYC).", "rev-vdW-DF2 single point in VASP, after a rough start in RPBE, 5 runs (85 to 90 atoms): 171 to 2,827 s each on 16 vCPUs (AMD EPYC).", "RPBE single point in VASP, after a rough start in RPBE, 5 runs (85 to 90 atoms): 152 to 1,450 s each on 16 vCPUs (AMD EPYC).", "HSE06-D3(BJ) single point in VASP, after a rough start in RPBE, 5 runs (85 to 90 atoms): 724 to 1,154 s each on 32 vCPUs (AMD EPYC, Intel Xeon).", "r²SCAN+rVV10 force constants by finite differences in VASP, 5 runs (85 to 90 atoms): 1,420 to 5,340 s each on 32 vCPUs (AMD EPYC, Intel Xeon).", "r²SCAN+rVV10 force constants by finite differences in VASP, 2 runs (2 to 5 atoms): 323 to 644 s each on 8 vCPUs (AMD EPYC).", "r²SCAN+rVV10 search for saddles and their ends in VASP, with the learned potential PET-MAD choosing the steps (90 atoms): 86,585 s on 32 vCPUs (AMD EPYC).", "search for open lines to the bond with the learned potential PET-MAD and D3(BJ) (90 atoms): 666 s on 16 vCPUs (AMD EPYC)."]}